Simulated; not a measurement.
{"material": "amorphous SiO₂/largely crystalline HfO₂ with an oxide layer of 75% Na and 25% Li", "family": "dipole layers between amorphous silica and largely crystalline hafnia", "design": {"dopant": "Li", "codopant": "Na", "share": 75}, "added_cations_1e14_per_cm2": {"Li": 1.81, "Na": 5.44}, "method": "Learned potentials made this structure. NEP89 quenched the two films, and PET-MAD relaxed them, and then, with every mass set to 25 u, melted the middle of the stack at 5000 K, held it at 3200 K for 4.5 ps, cooled it to 1400 K in 9 ps and then to 100 K, and relaxed it. r²SCAN at 500 eV (PAW, Γ point, dipole correction) then relaxed it for up to 12 steps, towards 0.12 eV/Å. Atoms tagged 0 stayed where the potentials put them, and those tagged 2 moved as one body. The undoped stacks' and crystalline oxides' values were calculated beforehand in the DFT code, with the same PAW files. A threshold shift is the vacuum step of a blank, which is the same stack with a layer of HfO₂, less this stack's.", "check_against_measurements": "This method missed its check: for six elements, differences between mean shifts were 0.32 V off, where 0.25 was allowed and predicting no change gives 0.44. That supports a large change's direction, and not its size. The other quantities are unchecked. No measured shift was compared for Li. No measured shift was compared for Na.", "limits": "There is no silicon channel, gate metal or fixed charge, and the layer was put at the interface by hand. The potentials have no explicit long-range electrostatics. PET-MAD's energies favour large dipoles more than r²SCAN's do, so it probably exaggerates differences between layers. The slab's free faces can set its gap. The melt's height is fixed by an assumed volume for each oxide, which the added thickness mostly repeats.", "note": "This is one small glass. Its step scatters from glass to glass by 0.6 to 1.2 V, depending on the layer, so only the mean of many is a prediction. A state's shares are as the DFT code divides it among the atoms, and another division would give other shares.", "zero_of_the_shifts": "The blank only adds HfO₂ to HfO₂, which should shift nothing, yet its vacuum step lies 0.26 ± 0.05 V from that of the stack with no layer, for an unknown cause. So the zero of these shifts is unsure by about that much, and those from the blank were mostly more negative than the measured ones.", "threshold_shift_of_all_cells_V": {"mean": -1.454, "standard_error": 0.088, "cells": 125, "mean_from_the_stack_with_no_layer": -1.189}, "r2SCAN": {"vacuum_step_hafnia_less_silica_eV": 0.357, "slab_gap_eV": 3.643, "highest_filled_state_shares": {"Si": 0.0, "O": 0.95, "Hf": 0.05, "Li": 0.0, "Na": 0.0}, "lowest_empty_state_shares": {"Si": 0.2, "O": 0.64, "Hf": 0.07, "Li": 0.02, "Na": 0.08}, "threshold_shift_V": -1.598, "largest_force_left_eV_per_angstrom": 0.625, "dopants": {"Li": {"effective_coordination_number": 2.71, "oxygen_bond_angstrom": 1.886, "share_of_its_oxygens_on_Si": 0.83, "share_of_its_oxygens_on_Hf": 0.17}, "Na": {"effective_coordination_number": 4.02, "oxygen_bond_angstrom": 2.367, "share_of_its_oxygens_on_Si": 0.67, "share_of_its_oxygens_on_Hf": 0.58}}, "Si_O_Si_bridges": 41, "oxygens_on_one_Si": 14, "O_O_bonds": 0}, "structure_from_the_learned_potentials": {"cell_angstrom": [10.5, 10.5, 28.0], "elements": "Si Si O O O O Si Si O Si Si Si O O Si O O O O O Si Si Si O Si Si O O Si Si O Si O O O O O Si Si O O O O O O O O O O O Si O Si O O O Si O O O Si O O O O O O O O Si Si O O O O O Hf Hf Hf O O O Hf O O O O O Hf O Hf O Hf O O O O Hf O O Hf O Hf Hf Hf O O Hf Hf O Hf O O O O O Hf O O O O O Hf Hf Hf O Hf O Hf O O O O O O Hf O O O O O Hf O Hf O Li Na Li Na Na Na Na Na O O O", "tags": "111011101000100000101010100111110001000011100110010010100101111001100101112111111212122221212121122212221112112222121112212121122211112222221121111111111111", "positions_angstrom": [[1.527, 1.724, 11.33], [8.312, 0.87, 9.272], [1.791, 5.684, 9.651], [2.651, 1.291, 7.276], [3.829, 10.044, 13.687], [6.039, 6.305, 11.876], [4.164, 8.792, 12.662], [8.625, 1.405, 6.166], [6.302, 3.93, 11.154], [2.862, 2.906, 7.206], [1.826, 6.92, 8.559], [10.411, 3.842, 6.117], [3.732, 7.471, 13.398], [6.499, 3.457, 7.44], [7.624, 4.631, 7.484], [4.256, 3.054, 6.285], [7.015, 5.874, 6.66], [8.949, 10.359, 5.744], [5.792, 8.848, 12.297], [7.37, 8.236, 5.618], [9.474, 7.463, 13.525], [3.783, 0.12, 7.313], [2.713, 4.347, 10.005], [3.461, 9.398, 6.282], [6.797, 7.712, 11.735], [7.291, 8.768, 8.824], [8.755, 1.414, 7.81], [9.997, 5.038, 16.602], [2.511, 2.668, 17.824], [7.666, 3.818, 10.279], [0.03, 1.842, 11.921], [5.208, 4.904, 11.902], [2.096, 7.242, 5.413], [6.136, 8.044, 7.934], [7.091, 1.838, 5.68], [1.82, 3.234, 10.767], [9.135, 4.276, 7.029], [0.604, 6.722, 5.9], [6.324, 7.329, 6.471], [3.176, 3.6, 8.665], [2.38, 1.501, 12.684], [0.015, 6.342, 12.942], [7.596, 2.261, 9.88], [7.843, 4.937, 9.047], [9.776, 2.42, 5.534], [7.351, 7.95, 10.225], [1.674, 8.352, 9.372], [1.421, 3.504, 6.7], [3.222, 7.095, 7.736], [8.952, 3.985, 11.313], [3.409, 7.758, 6.258], [8.639, 8.682, 7.865], [3.866, 1.159, 13.308], [4.869, 7.239, 5.749], [3.374, 9.049, 11.246], [10.0, 7.893, 5.635], [8.78, 8.806, 6.217], [1.834, 0.486, 10.314], [7.026, 10.352, 9.072], [5.118, 1.444, 12.443], [9.307, 2.789, 12.464], [4.699, 4.463, 13.352], [9.935, 3.513, 13.809], [5.224, 0.85, 7.089], [3.758, 9.966, 8.774], [2.009, 3.279, 16.407], [3.915, 4.938, 10.892], [0.204, 5.249, 5.28], [0.657, 6.54, 7.518], [2.642, 9.604, 9.921], [5.748, 2.313, 6.568], [9.365, 0.184, 10.173], [6.536, 1.057, 16.523], [4.667, 4.685, 16.375], [7.923, 2.515, 22.715], [6.531, 7.471, 16.913], [5.157, 7.821, 18.522], [5.33, 4.372, 18.289], [1.911, 7.848, 18.369], [2.029, 5.118, 14.433], [1.288, 8.153, 16.535], [2.673, 6.02, 22.708], [10.088, 9.116, 15.9], [10.365, 2.518, 22.658], [10.292, 8.813, 13.856], [7.925, 6.014, 22.71], [2.666, 9.519, 22.712], [10.319, 7.77, 20.701], [9.07, 7.767, 22.287], [9.084, 6.707, 14.945], [6.483, 9.515, 21.187], [8.203, 9.751, 15.297], [9.07, 0.764, 22.29], [0.32, 0.37, 16.513], [7.596, 4.261, 20.898], [5.054, 9.501, 17.003], [3.551, 3.6, 18.577], [3.817, 0.766, 22.288], [5.069, 0.765, 20.703], [7.598, 0.762, 20.902], [3.578, 3.93, 14.997], [5.07, 7.764, 20.701], [3.817, 7.768, 22.285], [3.819, 4.267, 22.289], [10.393, 0.763, 18.482], [6.138, 2.489, 18.968], [1.252, 2.484, 18.9], [1.233, 6.02, 21.182], [7.202, 9.587, 16.978], [6.34, 9.539, 19.076], [6.483, 6.014, 21.186], [7.597, 7.766, 20.9], [5.069, 4.265, 20.705], [10.32, 0.766, 20.702], [3.177, 1.203, 17.61], [10.366, 6.019, 22.655], [0.091, 5.127, 14.702], [8.2, 7.741, 12.573], [0.936, 9.599, 19.027], [2.347, 7.77, 20.893], [2.348, 0.769, 20.896], [3.552, 9.226, 19.028], [6.482, 2.512, 21.188], [8.199, 6.284, 17.07], [1.23, 9.519, 21.182], [8.497, 0.358, 18.069], [7.569, 2.292, 17.621], [10.361, 9.519, 22.657], [1.234, 2.518, 21.184], [2.672, 2.519, 22.713], [3.596, 6.941, 17.761], [8.964, 8.191, 17.294], [8.84, 5.748, 18.814], [7.173, 4.239, 17.149], [5.108, 9.515, 22.655], [9.07, 4.263, 22.285], [5.114, 2.515, 22.661], [5.116, 6.019, 22.661], [7.918, 9.515, 22.72], [2.348, 4.268, 20.898], [1.196, 6.026, 19.004], [10.326, 4.549, 18.581], [10.32, 4.264, 20.699], [4.64, 0.278, 18.591], [3.752, 1.938, 14.734], [2.234, 6.516, 13.152], [3.092, 10.106, 15.912], [6.562, 1.903, 11.608], [4.536, 7.006, 15.521], [10.048, 5.91, 10.65], [6.716, 0.842, 14.223], [0.947, 1.832, 14.865], [9.204, 10.298, 12.286], [9.429, 2.713, 18.253], [8.081, 1.862, 12.78], [6.066, 6.048, 19.058]]}, "structure_after_r2SCAN": {"cell_angstrom": [10.5, 10.5, 28.0], "elements": "Si Si O O O O Si Si O Si Si Si O O Si O O O O O Si Si Si O Si Si O O Si Si O Si O O O O O Si Si O O O O O O O O O O O Si O Si O O O Si O O O Si O O O O O O O O Si Si O O O O O Hf Hf Hf O O O Hf O O O O O Hf O Hf O Hf O O O O Hf O O Hf O Hf Hf Hf O O Hf Hf O Hf O O O O O Hf O O O O O Hf Hf Hf O Hf O Hf O O O O O O Hf O O O O O Hf O Hf O Li Na Li Na Na Na Na Na O O O", "tags": "111011101000100000101010100111110001000011100110010010100101111001100101112111111212122221212121122212221112112222121112212121122211112222221121111111111111", "positions_angstrom": [[1.462, 1.724, 11.342], [8.313, 0.864, 9.28], [1.785, 5.668, 9.623], [2.651, 1.291, 7.276], [4.135, 10.334, 13.459], [6.009, 6.422, 11.675], [4.296, 8.964, 12.568], [8.625, 1.405, 6.166], [6.32, 3.994, 11.089], [2.862, 2.906, 7.206], [1.826, 6.92, 8.559], [10.411, 3.842, 6.117], [3.884, 7.739, 13.471], [6.499, 3.457, 7.44], [7.624, 4.631, 7.484], [4.256, 3.054, 6.285], [7.015, 5.874, 6.66], [8.949, 10.359, 5.744], [5.883, 8.98, 12.085], [7.37, 8.236, 5.618], [9.532, 7.491, 13.398], [3.783, 0.12, 7.313], [2.698, 4.329, 10.011], [3.461, 9.398, 6.282], [6.852, 7.772, 11.642], [7.291, 8.768, 8.824], [8.755, 1.414, 7.81], [10.297, 5.107, 16.37], [2.872, 2.542, 17.577], [7.686, 3.82, 10.263], [-0.062, 1.826, 11.869], [5.248, 4.995, 11.792], [2.096, 7.242, 5.413], [6.136, 8.044, 7.934], [7.091, 1.838, 5.68], [1.781, 3.237, 10.775], [9.135, 4.276, 7.029], [0.604, 6.722, 5.9], [6.324, 7.329, 6.471], [3.176, 3.6, 8.665], [2.258, 1.526, 12.753], [0.046, 6.398, 12.727], [7.606, 2.268, 9.858], [7.843, 4.937, 9.047], [9.776, 2.42, 5.534], [7.488, 7.924, 10.167], [1.671, 8.358, 9.359], [1.421, 3.504, 6.7], [3.222, 7.095, 7.736], [8.965, 4.002, 11.283], [3.409, 7.758, 6.258], [8.639, 8.682, 7.865], [3.895, 1.399, 12.99], [4.869, 7.239, 5.749], [3.371, 9.049, 11.223], [10.0, 7.893, 5.635], [8.78, 8.806, 6.217], [1.812, 0.487, 10.333], [7.026, 10.352, 9.072], [4.688, 1.753, 11.695], [9.255, 2.802, 12.443], [4.894, 4.712, 13.306], [9.958, 3.504, 13.75], [5.224, 0.85, 7.089], [3.758, 9.966, 8.774], [2.374, 3.362, 16.267], [3.896, 4.959, 10.874], [0.204, 5.249, 5.28], [0.657, 6.54, 7.518], [2.629, 9.621, 9.914], [5.748, 2.313, 6.568], [9.324, 0.154, 10.207], [6.492, 1.176, 16.725], [4.88, 4.835, 16.277], [8.284, 2.703, 22.447], [6.833, 7.591, 16.673], [5.418, 7.979, 18.278], [5.69, 4.476, 18.107], [2.238, 8.052, 18.13], [2.146, 5.172, 14.222], [1.564, 8.387, 16.294], [3.034, 6.207, 22.441], [10.337, 9.339, 15.705], [10.725, 2.706, 22.39], [10.373, 8.825, 13.71], [8.286, 6.201, 22.442], [3.027, 9.706, 22.445], [10.679, 7.958, 20.433], [9.43, 7.955, 22.02], [9.149, 6.661, 14.76], [6.843, 9.702, 20.92], [8.416, 10.121, 15.116], [9.431, 0.952, 22.022], [0.56, 0.582, 16.276], [7.956, 4.449, 20.63], [5.335, 9.52, 16.685], [4.21, 3.052, 18.346], [4.177, 0.954, 22.02], [5.429, 0.953, 20.435], [7.959, 0.95, 20.634], [3.772, 4.114, 14.893], [5.43, 7.952, 20.433], [4.177, 7.956, 22.017], [4.18, 4.455, 22.022], [10.695, 0.933, 18.274], [6.745, 2.79, 18.821], [1.613, 2.606, 18.65], [1.594, 6.208, 20.914], [7.465, 9.67, 16.783], [6.627, 9.702, 18.795], [6.844, 6.202, 20.919], [7.958, 7.954, 20.632], [5.429, 4.453, 20.437], [10.681, 0.954, 20.434], [3.265, 1.015, 17.198], [10.726, 6.207, 22.387], [0.2, 5.175, 14.456], [8.188, 7.797, 12.559], [1.236, 9.772, 18.77], [2.707, 7.958, 20.626], [2.709, 0.957, 20.629], [3.882, 9.386, 18.719], [6.843, 2.7, 20.92], [8.432, 6.369, 16.879], [1.591, 9.707, 20.915], [8.813, 0.518, 17.778], [7.949, 2.447, 17.368], [10.722, 9.707, 22.39], [1.594, 2.706, 20.917], [3.032, 2.706, 22.446], [3.879, 7.047, 17.536], [9.224, 8.339, 16.995], [9.202, 5.908, 18.582], [7.455, 4.378, 16.844], [5.468, 9.702, 22.388], [9.431, 4.451, 22.018], [5.474, 2.702, 22.394], [5.476, 6.206, 22.393], [8.279, 9.703, 22.453], [2.708, 4.456, 20.63], [1.542, 6.201, 18.741], [10.69, 4.722, 18.345], [10.68, 4.452, 20.432], [4.986, 0.515, 18.2], [4.173, 2.208, 14.374], [2.43, 6.713, 13.142], [3.326, 9.9, 15.612], [6.44, 1.926, 11.482], [4.98, 7.106, 15.359], [10.019, 5.932, 10.541], [6.58, 1.119, 14.397], [1.168, 2.02, 14.753], [9.071, 10.356, 12.393], [9.738, 2.879, 18.113], [7.95, 1.97, 12.756], [6.437, 6.2, 18.771]]}, "run_times": ["melt and quench of 2 cells with the learned potential PET-MAD, 64 runs (156 atoms): 2,071 to 7,393 s each on 4 vCPUs (AMD EPYC, Intel Xeon).", "r²SCAN relaxation, 126 runs (156 atoms): 105 to 1,042 s each on 16 vCPUs (AMD EPYC, Intel Xeon).", "HSE06 single point, 4 runs (156 atoms): 309 to 415 s each on 16 vCPUs (AMD EPYC)."]}